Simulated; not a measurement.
{"formula": "Gd6ZnSi2S14", "space_group": "P3", "property": "relaxed structure and formation energy", "method": {"name": "r²SCAN", "program": "dft", "known_error": "On compounds other than oxides and halides in our tests, it missed measured formation enthalpies by 0.06 eV per atom and volumes by 1.6% on average. Its competing phases and elements may have used any of our builds. Put on one zero, their energies agreed within 0.13 meV per atom in nine of ten, but about one magnetic run in fifty ended in another state."}, "notes": ["A learned potential took the relaxation's first steps, and DFT finished it. No distortion of lower symmetry was looked for, except any that an order of spins or orbitals brings, so the crystal may be unstable against one.", "The hull is built from a list of measured and predicted phases of these elements, in the same method. Most of those were relaxed by a learned potential and then loosely by DFT, which in a few left the potential's cell as it was.", "A label such as Gd1 counts that element's sites, in the structure's order.", "Our list of phases has no other structure of this formula, so none was compared.", "The gap in r²SCAN is typically 20 to 30% too narrow, by our tests.", "r²SCAN can choose the wrong magnetic order, or give one to a crystal that really has none."], "caution": "Some of these results are doubtful; see the notes after them.", "structure": {"cell": {"a": 9.946, "c": 5.683}, "sites": [["Gd", "3d", 0.1273, 0.3563, 0], ["Gd", "3d", 0.3572, 0.2291, 0.4965], ["Zn", "1a", 0, 0, 0.7606], ["Si", "1b", "1/3", "2/3", 0.415], ["Si", "1c", "2/3", "1/3", 0.9073], ["S", "1b", "1/3", "2/3", 0.7832], ["S", "1c", "2/3", "1/3", 0.2763], ["S", "3d", 0.0902, 0.247, 0.5343], ["S", "3d", 0.1082, 0.5855, 0.2679], ["S", "3d", 0.2483, 0.16, 0.0145], ["S", "3d", 0.5229, 0.108, 0.7618]], "relaxed_in": "r²SCAN", "before_relaxation": {"source": "a guess, made by putting other elements into another crystal's structure, and relaxing or resizing it with learned potentials", "space_group": "P3", "cell": {"a": 10.017, "c": 5.622}, "sites": [["Gd", "3d", 0.1229, 0.3553, 0], ["Gd", "3d", 0.3561, 0.2325, 0.4973], ["Zn", "1a", 0, 0, 0.7546], ["Si", "1b", "1/3", "2/3", 0.4128], ["Si", "1c", "2/3", "1/3", 0.9066], ["S", "1b", "1/3", "2/3", 0.7833], ["S", "1c", "2/3", "1/3", 0.2776], ["S", "3d", 0.0869, 0.2468, 0.5245], ["S", "3d", 0.1102, 0.5884, 0.2656], ["S", "3d", 0.2475, 0.1629, 0.0049], ["S", "3d", 0.5217, 0.1101, 0.7605]]}}, "values": {"formation_energy_eV_per_atom": -1.836, "energy_above_hull_meV_per_atom": 0, "cohesive_energy_eV_per_atom": 5.15, "band_gap_eV": 2.3, "gap_is_direct": false, "least_direct_gap_eV": 2.35, "density_g_per_cm3": 5.16, "volume_Å3_per_atom": 21.17, "magnetic_order": "ferrimagnetic", "kind_of_order_is_decided_in_this_method": false, "net_moment_μB_per_formula_unit": 0.0, "dimensions_of_bonding": 3, "is_polar": true, "nearest_neighbours_Å": {"Si–S": 2.09, "Zn–S": 2.51, "Gd–S": 2.76}, "neighbours": {"Gd1 and Gd2": "8 S at 2.76 to 3.18 Å", "Zn": "6 S (3 at 2.51 and 3 at 2.60 Å) [ZnS₆ octahedron, angles 85 to 96°]", "Si1 and Si2": "4 S at 2.09 to 2.13 Å [SiS₄ tetrahedron, angles 106 to 113°]", "S1, S2, S4 and S6": "1 Si at 2.09 to 2.13 Å and 3 Gd at 2.81 to 3.00 Å", "S3": "1 Zn at 2.51 Å and 4 Gd (3 at 2.76 to 2.81 and 1 at 3.18 Å)", "S5": "1 Zn at 2.60 Å and 4 Gd at 2.76 to 3.09 Å"}, "shortest_distances_of_other_pairs_Å": {"Gd–Zn": 3.39, "Gd–Si": 3.58}, "lowest_mixture_of_other_formulas": [{"formula": "Gd4Si3S12", "space_group": "P2_1/c", "share_of_atoms": 0.551, "formation_energy_eV_per_atom": -1.624, "structure_is_from": "the Materials Project"}, {"formula": "Gd2S3", "space_group": "Pnma", "share_of_atoms": 0.362, "formation_energy_eV_per_atom": -2.356, "structure_is_from": "the Materials Project"}, {"formula": "ZnS", "space_group": "F-43m", "share_of_atoms": 0.087, "formation_energy_eV_per_atom": -0.982, "structure_is_from": "the Materials Project"}], "energy_above_that_mixture_meV_per_atom": -3}, "notes_on_the_results": {"notes": ["Through its 8 S, each Gd shares faces with 2 Gd and 1 Zn, edges with 4 Gd and 1 Si, and corners with 6 Gd, 1 Zn and 2 Si. Through its 6 S, Zn shares faces with 6 Gd, and corners with 6 Gd. Through its 4 S, each Si shares edges with 3 Gd, and corners with 6 Gd.", "The formation energy is relative to ferromagnetic hcp Gd, hcp Zn, diamond Si and orthorhombic S₈.", "The relaxed crystal is itself among the listed phases, one built by analogy with a form of La₆ZnSi₂S₁₄.", "The magnetic order is undecided, since the lowest states are too close to rank with confidence. Its opposed Gd moments are equal, as in an antiferromagnet, and it counts as ferrimagnetic only because no symmetry relates their sites.", "The band gap runs from the top of the valence bands at M in the spin of the positive moments to the bottom of the conduction bands at a point near k = (0.61, −0.28, 0.03) in the other. At their nearest, the two edges' k-points lie 0.22 Å⁻¹ apart. The least direct gap within one spin lies at M. Here k is in the reciprocal axes of the conventional cell."]}, "run_times": {"relaxation_and_ground_state": ["The learned potential PET-OMat, first guess at the structure, which DFT may not use (23 atoms): 9 s on 4 vCPUs (AMD EPYC).", "r²SCAN single point, 3 runs (23 atoms, spin-polarised): from 14 s (16 k-points, light settings) to 23 s (24 k-points) on 4 vCPUs (AMD EPYC), summing to 52 s.", "r²SCAN single point, 19 runs (spin-polarised): from 6 s (46 atoms, 2×2×2 k-mesh, light settings) to 60 s (46 atoms, 64 k-points) on 16 vCPUs (AMD EPYC), summing to 4.2 min.", "r²SCAN relaxation (23 atoms, 24 k-points, spin-polarised, 7 steps): 19 s on 16 vCPUs (AMD EPYC).", "r²SCAN single point with band energies, 2 runs (23 atoms, 128 k-points, spin-polarised): 73 s (bands at 77 k-points) and 78 s (bands at 56 k-points) on 16 vCPUs (AMD EPYC).", "Together these used 1.9 vCPU-hours."]}}